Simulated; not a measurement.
{"formula": "LaCu3Rh4O12", "space_group": "Im-3", "property": "electric field gradients and quadrupole couplings", "method": {"name": "r²SCAN+U (U = 3 eV on Cu)", "program": "dft", "known_error": "In our tests on 74 crystals, none a known magnet or with a U, 83 quadrupole couplings lay typically 10% from the measured ones, but small ones can be far off, and in four salts with nearly degenerate d orbitals Fe's Mössbauer splittings were mostly 1.6 to 3 times too large."}, "notes": ["The gradients are for atoms at rest. Vzz is the tensor's principal value of largest size. A coupling is the size of eQVzz/h, for the isotope's tabulated quadrupole moment Q (Stone, IAEA, INDC(NDS)-0833, 2021).", "The gradients are those of the magnetic state, whose order, uneven filling of the orbitals or slight distortion can give a site a gradient or an asymmetry that the structure's symmetry forbids. Where it makes a site's atoms differ, the largest is given. An NQR line leaves out the hyperfine field of that order, which would split it.", "The remaining notes are on the crystal's structure and ground state.", "r²SCAN+U can choose the wrong magnetic order, or give one to a crystal that really has none."], "caution": "Some of these results are doubtful; see the notes after them.", "structure": {"cell": {"a": 7.486}, "sites": [["La", "2a", 0, 0, 0], ["Cu", "6b", 0, 0.5, 0.5], ["Rh", "8c", 0.25, 0.25, 0.25], ["O", "24g", 0, 0.174, 0.3062]], "relaxed_in": "r²SCAN+U (U = 3 eV on Cu)", "starting_structure": "a calculated one from the Alexandria database"}, "values": {"sites": {"La": {"Vzz_1e21_V_per_m2": 0.0}, "Cu": {"Vzz_1e21_V_per_m2": -7.15, "asymmetry": 0.31, "Vzz_axis": "along ⟨100⟩", "isotope": "63Cu", "quadrupole_coupling_size_MHz": 38.0, "highest_NQR_line_MHz": 19.3}, "Rh": {"Vzz_1e21_V_per_m2": 7.68, "asymmetry": 0.0}, "O": {"Vzz_1e21_V_per_m2": 8.72, "asymmetry": 0.85, "isotope": "17O", "quadrupole_coupling_size_MHz": 5.4, "highest_NQR_line_MHz": 1.46}}}, "ground_state": {"method": "r²SCAN+U", "program": "dft", "energy_above_hull_meV_per_atom": 8, "magnetic_order": "ferromagnetic", "kind_of_order_is_decided_in_this_method": false}, "notes_on_the_results": {"notes": ["By Löwdin's projections, Cu's d orbitals hold 9.32 electrons, and dxy + dx²−y² − (dxz + dyz)/2 − dz² is −0.58, with z along the axis of Vzz. These counts move charge from anions to cations, so they compare only between sites with like neighbours, and to about 0.03 electron. A positive imbalance makes Vzz more positive, but uneven p orbitals, which aren't counted, often outweigh it.", "At Rh and O, a coarser mesh of k-points may change the gradient by up to a quarter, or by 0.04 × 10²¹ V/m² where it is small.", "Where the asymmetry is near 1, Vzz's sign and axis say little.", "The remaining notes are on the crystal's structure and ground state.", "The magnetic order is undecided, since the lowest states are too close to rank with confidence.", "The Rh ions lie on a symmetry axis and, by a rough count from the net moment, may have their d level partly filled, and no run started from a Jahn–Teller distortion that alternates from ion to ion. So r²SCAN+U could have missed a gap that needs such a distortion, or an order of the orbitals or charges.", "The electrons with a U may settle in several states, and this is the lowest that a search found in this cell.", "The ground state's Fermi level lies about 0.6 eV below a gap of about 0.3 eV, with 3 holes between them for every 20 atoms.", "The crystal comes out as a metal with its U, which suits insulators: a U favours moments, and an order of charges or orbitals that would open a gap can be missed.", "The ground state leaves out spin–orbit coupling, which is strong on Rh, and can change or remove the moments, and with them the order and any gap."]}, "run_times": {"this_property": ["r²SCAN+U single point with electric field gradients, 2 runs (20 atoms, spin-polarised): 29 s (8×8×8 k-mesh) and 40 s (864 k-points) on 16 vCPUs (AMD EPYC).", "r²SCAN+U single point (20 atoms, 8×8×8 k-mesh, spin-polarised): 36 s on 16 vCPUs (AMD EPYC).", "Together these used 28 vCPU-minutes."]}}